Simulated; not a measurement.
{"formula": "RbDyO2", "space_group": "R-3m", "property": "point defect", "of": {"defect": "C on O's site"}, "method": {"name": "HSE06 supercell at one k-point, with the atoms held where r²SCAN left them after a search in PBEsol, and corrected for its size", "program": "VASP 6.6.1, with our DFT code for the band gap and the permittivities, and pydefect 0.10.1 for the correction"}, "notes": ["Charges from +4 to −2 were calculated, in a supercell of 48 atoms whose images lie 9.7 Å apart. There, at one mean-value k-point, away from Γ, VASP relaxed 24 defect structures with PBEsol, and then, with r²SCAN, the best at each charge that the defect held. A relaxation stops, often at its first step in the second functional, once it is predicted to gain under 4 meV more in the first or 8 meV in the second, and that gain is counted. One that runs out of steps may have up to 50 meV left. The size correction (after Kumagai and Oba) uses a static permittivity of 10.0 to 17.0 by axis.", "The remaining notes are on the crystal's structure and ground state.", "Dy is calculated as trivalent, with its 4f electrons held in the core, so their moment and levels are left out. Its PAW file is pslibrary's, regenerated with an added f projector that was set by agreement with VASP.", "The gap in r²SCAN is usually too narrow, but the 4f levels that are left out, above all Pr's and Tb's, can really lie inside a wide gap, and make the real one narrower still."], "caution": "Some of these results are doubtful; see the notes after them.", "values": {"host_band_gap_eV": 5.08, "stable_charges": [4, 0, -1, -2], "further_charges_may_be_stable": true, "transition_levels": [{"charges": "+4/0", "above_valence_band_eV": 2.4, "below_conduction_band_eV": 2.67}, {"charges": "0/-1", "above_valence_band_eV": 3.45, "below_conduction_band_eV": 1.62}, {"charges": "-1/-2", "above_valence_band_eV": 4.12, "below_conduction_band_eV": 0.96}]}, "structure": {"cell": {"a": 3.478, "c": 19.527}, "sites": [["Rb", "3a", 0, 0, 0], ["Dy", "3b", 0, 0, 0.5], ["O", "6c", 0, 0, 0.2253]], "relaxed_in": "r²SCAN", "starting_structure": "a measured one from the Crystallography Open Database"}, "ground_state": {"method": "r²SCAN", "program": "our DFT code", "energy_above_hull_meV_per_atom": 0, "magnetic_order_without_4f_moments": "none"}, "notes_on_the_results": {"notes": ["VASP then ran HSE06 on eight of the defect's structures and on the perfect cell, with the atoms held. Those are the states that were stable in r²SCAN or might become so, and the hybrid hasn't tested any other charge. The valence-band top is the perfect cell's highest level, moved by r²SCAN's step from its k-point to the true top, and the gap of 5.1 eV is HSE06's by our DFT code. The 4f electrons of Dy are held in the core, so any band edge, level or trapping that they would bring is left out.", "As the Fermi level rises through the gap, the defect's charge goes from +4 to 0, then −1, then −2. (+4/0) lies 2.40 eV above the valence-band top and 2.67 eV below the conduction-band bottom. It takes more than one electron at once (negative U), and there the charge +3 lies 0.86 eV higher, +2 lies 0.76 eV higher and +1 lies 0.47 eV higher. (0/−1) lies 3.45 eV above the valence-band top and 1.62 eV below the conduction-band bottom. (−1/−2) lies 4.12 eV above the valence-band top and 0.96 eV below the conduction-band bottom.", "Counting from the valence-band top, the study from r²SCAN's energies, in the same gap, has (+4/0) at 2.22 eV; (0/−1) at 3.43 eV; (−1/−2) at 4.13 eV.", "At a charge of −2, it has 3 Dy at 2.29 Å and 3 Rb at 2.90 Å, where O had 3 Dy at 2.31 Å and 3 Rb at 2.91 Å. At a charge of −1, with one unpaired electron and 77% of the atoms' spin on one C and one Dy, it has 3 Dy at 2.30 to 2.40 Å and 3 Rb at 2.85 to 2.91 Å, where O had 3 Dy at 2.31 Å and 3 Rb at 2.91 Å. At a charge of 0, with two unpaired electrons and 58% of the atoms' spin on one C, it has 3 Dy at 2.48 Å and 3 Rb at 2.84 to 2.89 Å, where O had 3 Dy at 2.31 Å and 3 Rb at 2.91 Å. At a charge of +4, it has 3 O at 1.44 Å and 3 Dy at 2.44 Å, where O had 3 Dy at 2.31 Å and 3 Rb at 2.91 Å (of which 3 Rb are now 4.51 to 4.55 Å away), and lies 1.9 Å off the site.", "No charge more positive than +4 was calculated, though it may reach one, so a level may be missing. Each charge's spin was chosen at a k-point that splits degenerate levels, and in PBEsol unless another came close there, so a higher one may be the true one. Only the nearest neighbours are listed, so longer bonds may be left out.", "HSE06 often makes so wide a gap too narrow, by a few tenths of an eV or, in the widest, by over 2 eV, so levels may lie further from one edge or both than is given, and one just inside the true gap may be missed.", "Another form of this crystal is 2 meV per atom lower, so this one may be unstable to a distortion that this supercell can't hold."], "on_the_method": {"known_error": "Only two deep acceptors' levels were checked, which were 0.06 and 0.13 eV deeper than measured."}}, "run_times": {"this_property": ["Our DFT code, r²SCAN single point (4 atoms, 196 k-points): 5 s on 4 vCPUs (AMD EPYC).", "Our DFT code, HSE06 single point with band energies (4 atoms, 81 k-points, bands at 2 k-points): 19 s on 16 vCPUs (AMD EPYC).", "Our DFT code, r²SCAN single point with band energies (4 atoms, 432 k-points, bands at 4 k-points): 7 s on 4 vCPUs (AMD EPYC).", "Our DFT code, r²SCAN DFPT Γ-point phonons, permittivity and Born charges with their ground state (4 atoms, 196 k-points, 256-point k-mesh for the field's response in a reduced basis, 672-point k-mesh for the sum of the electric susceptibility): 99 s on 4 vCPUs (Intel Xeon 6975P-C).", "pydefect, finite-size charge corrections, 37 runs: 1 to 4 s each on 4 vCPUs, summing to 93 s.", "Its runs, timed or not, include those on the perfect crystal, and the semilocal search for the defect's structures."]}}